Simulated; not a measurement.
{"material": "MgSe/In₀.₆₂₅Al₀.₃₇₅As on InP(110)", "family": "junctions between semiconductors of different families", "design": {"substrate": "InP", "face": "110", "first": "MgSe", "second": "In0.625Al0.375As"}, "junction": "MgSe/In₀.₆₂₅Al₀.₃₇₅As on InP(110)", "substrate": "InP", "face": "110", "method": "VASP. Each layer is strained to the substrate's lattice and relaxed in r²SCAN+rVV10. Its band edges are HSE06's, plus the shift that spin–orbit coupling gives the valence edge in r²SCAN. A superlattice of the two, relaxed in r²SCAN, lines them up. An alloy's conduction edge is the centre of its lowest unfolded valley. Its valence edge comes from the centre of its cell's three top levels, split again by the standard three-band formula, with its parents' calculated splitting under this strain and the cell's own strength of spin–orbit coupling.", "check_against_measurements": {"summary": "Against 14 measured junctions between families, the barrier for holes missed by 0.38 eV on average and by up to 0.75. Ten have germanium or its tin alloy as one side, six of them from one laboratory, and all ten steps came out too large in size. Only two join a III–V to a II–VI, and both came out about 0.2 eV too small. The other two, with silicon and copper chloride, came out 0.6 eV too small, and silicon-rich layers were left out of these rules after that was seen. Ten were measured on (001), where the offset depends on the interface's make-up, and all were calculated on (110). Barriers for electrons missed by 0.34 on average, their changes were no better than predicting none, and the gaps weren't scored.", "properties": {"barrier for holes": {"bar": "missed, with values 0.38 eV off on average against a bar of 0.34, though its error in a change is 0.17 where predicting no change has 0.49", "least_change_taken_as_resolved": "0.65 eV"}}, "failed": {"barrier for electrons": "an error in a change of 0.34 eV, against a bar of 0.17 and 0.33 for predicting no change"}}, "limits": "The atoms are at rest and the interfaces abrupt. Each layer is taken as coherent and uniform, whether or not it could be grown so. This method's gaps are mostly too small, by up to about 0.3 eV in cubic III–V compounds, 0.5 in cubic II–VI ones and 0.9 in ZnO, so it can close a narrow gap that is really open. Real interfaces between families mix and dope each other, which is left out. Against the centre of the top levels in cells of 256 atoms, in r²SCAN without spin–orbit coupling, an alloy's valence edge was mostly within 0.04 eV, but up to 0.12 too low in alloys of very unlike anions, whose highest, partly localised level lay up to 0.18 above it. The small cell also mixes the valleys, so the conduction edge can lie 0.3 eV above the cell's lowest level, and is then uncertain by about 0.1.", "definition": "A barrier is the step in energy that a carrier meets in passing from the first layer into the second, as the mean of the superlattice's two interfaces. For electrons it is the second layer's conduction edge less the first's, and for holes the first layer's valence edge less the second's.", "barriers_eV": {"HSE06": {"electrons": -0.569, "holes": -1.818}, "HSE06 with spin–orbit coupling": {"electrons": -0.569, "holes": -1.802}}, "alignment_as_calculated": "of type I, with both carriers in the second layer, though its smaller barrier is near enough to zero for the method's error to change the type", "first_layer": {"material": "MgSe", "cell": "four atoms", "unstrained_a_by_Vegards_law_A": 5.934, "mean_strain_in_plane_percent": -0.83, "strain_along_growth_axis_percent": 0.78, "mean_tensile_stress_in_plane_GPa": -0.6, "mean_bond_lengths_A": {"Mg–Se": 2.562}, "band_gap_eV": {"HSE06": 3.644, "HSE06 with spin–orbit coupling": 3.533}, "HSE06_valleys_above_conduction_edge_eV": {"Γ": [-0.0], "X": [0.62, 0.62, 0.6], "Δ": [0.81, 0.81, 0.79], "L": [1.65, 1.65, 1.58, 1.58]}, "r2SCAN_splitting_of_top_two_valence_bands_eV": 0.054, "structure_before_relaxing": {"cell_A": [[4.161, 0.0, 0.0], [0.0, 5.885, 0.0], [0.0, 0.0, 4.217]], "symbols": ["Mg", "Se", "Mg", "Se"], "positions_A": [[0.0, 0.0, 1.054], [0.0, 1.471, 3.163], [2.081, 2.942, 3.163], [2.081, 4.414, 1.054]]}, "structure_after_relaxing": {"cell_A": [[4.161, 0.0, 0.0], [0.0, 5.885, 0.0], [0.0, 0.0, 4.229]], "symbols": ["Mg", "Se", "Mg", "Se"], "positions_A": [[-0.0, 0.008, 1.057], [0.0, 1.463, 3.172], [2.081, 2.95, 3.172], [2.081, 4.406, 1.057]]}}, "second_layer": {"material": "In0.625Al0.375As", "cell": "one special quasirandom structure of 32 atoms", "unstrained_a_by_Vegards_law_A": 5.928, "mean_strain_in_plane_percent": -0.73, "strain_along_growth_axis_percent": 0.35, "mean_tensile_stress_in_plane_GPa": -0.8, "mean_bond_lengths_A": {"Al–As": 2.468, "In–As": 2.615}, "band_gap_eV": {"HSE06": 1.257, "HSE06 with spin–orbit coupling": 1.162}, "HSE06_valleys_above_conduction_edge_eV": {"Γ": [0.0], "L": [0.78, 0.77, 0.66, 0.66], "X": [0.83, 0.83, 0.74], "Δ": [0.91, 0.91, 0.8]}, "splitting_of_top_two_valence_bands_from_its_parents_under_this_strain_eV": 0.054, "small_cells_own_highest_level_above_the_valence_edge_eV": 0.02, "structure_before_relaxing": {"cell_A": [[8.323, 0.0, 0.0], [0.0, 11.77, 0.0], [0.0, 0.0, 8.42]], "symbols": ["In", "As", "In", "As", "In", "As", "In", "As", "In", "As", "In", "As", "Al", "As", "Al", "As", "In", "As", "In", "As", "Al", "As", "In", "As", "Al", "As", "In", "As", "Al", "As", "Al", "As"], "positions_A": [[0.0, 0.0, 1.053], [0.0, 1.471, 3.158], [2.081, 2.942, 3.158], [2.081, 4.414, 1.053], [0.0, 0.0, 5.263], [0.0, 1.471, 7.368], [2.081, 2.942, 7.368], [2.081, 4.414, 5.263], [0.0, 5.885, 1.053], [0.0, 7.356, 3.158], [2.081, 8.828, 3.158], [2.081, 10.299, 1.053], [0.0, 5.885, 5.263], [0.0, 7.356, 7.368], [2.081, 8.828, 7.368], [2.081, 10.299, 5.263], [4.161, 0.0, 1.053], [4.161, 1.471, 3.158], [6.242, 2.942, 3.158], [6.242, 4.414, 1.053], [4.161, 0.0, 5.263], [4.161, 1.471, 7.368], [6.242, 2.942, 7.368], [6.242, 4.414, 5.263], [4.161, 5.885, 1.053], [4.161, 7.356, 3.158], [6.242, 8.828, 3.158], [6.242, 10.299, 1.053], [4.161, 5.885, 5.263], [4.161, 7.356, 7.368], [6.242, 8.828, 7.368], [6.242, 10.299, 5.263]]}, "structure_after_relaxing": {"cell_A": [[8.323, 0.0, 0.0], [0.0, 11.77, 0.0], [0.0, 0.0, 8.413]], "symbols": ["In", "As", "In", "As", "In", "As", "In", "As", "In", "As", "In", "As", "Al", "As", "Al", "As", "In", "As", "In", "As", "Al", "As", "In", "As", "Al", "As", "In", "As", "Al", "As", "Al", "As"], "positions_A": [[0.0, -0.05, 1.021], [-0.0, 1.464, 3.155], [2.118, 2.995, 3.195], [2.19, 4.5, 1.046], [-0.0, -0.049, 5.29], [0.0, 1.52, 7.363], [2.119, 3.01, 7.326], [2.081, 4.616, 5.269], [0.0, 5.947, 1.008], [0.0, 7.29, 3.259], [2.119, 8.787, 3.191], [2.081, 10.149, 0.952], [-0.0, 5.949, 5.29], [-0.0, 7.461, 7.244], [2.113, 8.777, 7.328], [2.189, 10.265, 5.363], [4.161, -0.049, 1.022], [4.161, 1.348, 3.265], [6.205, 2.995, 3.195], [6.133, 4.5, 1.046], [4.161, -0.052, 5.29], [4.161, 1.402, 7.25], [6.203, 3.01, 7.326], [6.242, 4.616, 5.269], [4.161, 5.936, 1.017], [4.161, 7.175, 3.152], [6.204, 8.787, 3.191], [6.242, 10.149, 0.952], [4.161, 5.943, 5.287], [4.161, 7.348, 7.357], [6.209, 8.777, 7.328], [6.133, 10.265, 5.363]]}}, "superlattice_before_relaxing": {"cell_A": [[8.323, 0.0, 0.0], [0.0, 11.77, 0.0], [0.0, 0.0, 33.741]], "symbols": ["Mg", "Se", "Mg", "Se", "Mg", "Se", "Mg", "Se", "Mg", "Se", "Mg", "Se", "Mg", "Se", "Mg", "Se", "Mg", "Se", "Mg", "Se", "Mg", "Se", "Mg", "Se", "Mg", "Se", "Mg", "Se", "Mg", "Se", "Mg", "Se", "Mg", "Se", "Mg", "Se", "Mg", "Se", "Mg", "Se", "Mg", "Se", "Mg", "Se", "Mg", "Se", "Mg", "Se", "Mg", "Se", "Mg", "Se", "Mg", "Se", "Mg", "Se", "Mg", "Se", "Mg", "Se", "Mg", "Se", "Mg", "Se", "In", "As", "In", "As", "In", "As", "In", "As", "In", "As", "In", "As", "Al", "As", "Al", "As", "In", "As", "In", "As", "Al", "As", "In", "As", "Al", "As", "In", "As", "Al", "As", "Al", "As", "In", "As", "In", "As", "In", "As", "In", "As", "In", "As", "In", "As", "Al", "As", "Al", "As", "In", "As", "In", "As", "Al", "As", "In", "As", "Al", "As", "In", "As", "Al", "As", "Al", "As"], "positions_A": [[0.0, 0.008, 1.057], [0.0, 1.463, 3.172], [2.081, 2.95, 3.172], [2.081, 4.406, 1.057], [0.0, 0.008, 5.286], [0.0, 1.463, 7.4], [2.081, 2.95, 7.4], [2.081, 4.406, 5.286], [0.0, 0.008, 9.515], [0.0, 1.463, 11.629], [2.081, 2.95, 11.629], [2.081, 4.406, 9.515], [0.0, 0.008, 13.743], [0.0, 1.463, 15.858], [2.081, 2.95, 15.858], [2.081, 4.406, 13.743], [0.0, 5.893, 1.057], [0.0, 7.348, 3.172], [2.081, 8.835, 3.172], [2.081, 10.291, 1.057], [0.0, 5.893, 5.286], [0.0, 7.348, 7.4], [2.081, 8.835, 7.4], [2.081, 10.291, 5.286], [0.0, 5.893, 9.515], [0.0, 7.348, 11.629], [2.081, 8.835, 11.629], [2.081, 10.291, 9.515], [0.0, 5.893, 13.743], [0.0, 7.348, 15.858], [2.081, 8.835, 15.858], [2.081, 10.291, 13.743], [4.161, 0.008, 1.057], [4.161, 1.463, 3.172], [6.242, 2.95, 3.172], [6.242, 4.406, 1.057], [4.161, 0.008, 5.286], [4.161, 1.463, 7.4], [6.242, 2.95, 7.4], [6.242, 4.406, 5.286], [4.161, 0.008, 9.515], [4.161, 1.463, 11.629], [6.242, 2.95, 11.629], [6.242, 4.406, 9.515], [4.161, 0.008, 13.743], [4.161, 1.463, 15.858], [6.242, 2.95, 15.858], [6.242, 4.406, 13.743], [4.161, 5.893, 1.057], [4.161, 7.348, 3.172], [6.242, 8.835, 3.172], [6.242, 10.291, 1.057], [4.161, 5.893, 5.286], [4.161, 7.348, 7.4], [6.242, 8.835, 7.4], [6.242, 10.291, 5.286], [4.161, 5.893, 9.515], [4.161, 7.348, 11.629], [6.242, 8.835, 11.629], [6.242, 10.291, 9.515], [4.161, 5.893, 13.743], [4.161, 7.348, 15.858], [6.242, 8.835, 15.858], [6.242, 10.291, 13.743], [0.0, 11.72, 17.936], [0.0, 1.464, 20.07], [2.118, 2.995, 20.11], [2.19, 4.5, 17.961], [0.0, 11.721, 22.205], [0.0, 1.52, 24.278], [2.119, 3.01, 24.241], [2.081, 4.616, 22.183], [0.0, 5.947, 17.923], [0.0, 7.29, 20.174], [2.119, 8.787, 20.106], [2.081, 10.149, 17.867], [0.0, 5.949, 22.205], [0.0, 7.461, 24.159], [2.113, 8.777, 24.243], [2.189, 10.265, 22.278], [4.161, 11.721, 17.936], [4.161, 1.348, 20.18], [6.205, 2.995, 20.11], [6.133, 4.5, 17.961], [4.161, 11.718, 22.205], [4.161, 1.402, 24.165], [6.203, 3.01, 24.241], [6.242, 4.616, 22.183], [4.161, 5.936, 17.932], [4.161, 7.175, 20.066], [6.204, 8.787, 20.106], [6.242, 10.149, 17.867], [4.161, 5.943, 22.201], [4.161, 7.348, 24.272], [6.209, 8.777, 24.243], [6.133, 10.265, 22.278], [0.0, 11.72, 26.349], [0.0, 1.464, 28.483], [2.118, 2.995, 28.523], [2.19, 4.5, 26.374], [0.0, 11.721, 30.618], [0.0, 1.52, 32.691], [2.119, 3.01, 32.654], [2.081, 4.616, 30.596], [0.0, 5.947, 26.336], [0.0, 7.29, 28.587], [2.119, 8.787, 28.519], [2.081, 10.149, 26.28], [0.0, 5.949, 30.618], [0.0, 7.461, 32.572], [2.113, 8.777, 32.656], [2.189, 10.265, 30.691], [4.161, 11.721, 26.349], [4.161, 1.348, 28.593], [6.205, 2.995, 28.523], [6.133, 4.5, 26.374], [4.161, 11.718, 30.618], [4.161, 1.402, 32.578], [6.203, 3.01, 32.654], [6.242, 4.616, 30.596], [4.161, 5.936, 26.345], [4.161, 7.175, 28.479], [6.204, 8.787, 28.519], [6.242, 10.149, 26.28], [4.161, 5.943, 30.614], [4.161, 7.348, 32.685], [6.209, 8.777, 32.656], [6.133, 10.265, 30.691]]}, "superlattice_after_relaxing": {"cell_A": [[8.323, 0.0, 0.0], [0.0, 11.77, 0.0], [0.0, 0.0, 33.741]], "symbols": ["Mg", "Se", "Mg", "Se", "Mg", "Se", "Mg", "Se", "Mg", "Se", "Mg", "Se", "Mg", "Se", "Mg", "Se", "Mg", "Se", "Mg", "Se", "Mg", "Se", "Mg", "Se", "Mg", "Se", "Mg", "Se", "Mg", "Se", "Mg", "Se", "Mg", "Se", "Mg", "Se", "Mg", "Se", "Mg", "Se", "Mg", "Se", "Mg", "Se", "Mg", "Se", "Mg", "Se", "Mg", "Se", "Mg", "Se", "Mg", "Se", "Mg", "Se", "Mg", "Se", "Mg", "Se", "Mg", "Se", "Mg", "Se", "In", "As", "In", "As", "In", "As", "In", "As", "In", "As", "In", "As", "Al", "As", "Al", "As", "In", "As", "In", "As", "Al", "As", "In", "As", "Al", "As", "In", "As", "Al", "As", "Al", "As", "In", "As", "In", "As", "In", "As", "In", "As", "In", "As", "In", "As", "Al", "As", "Al", "As", "In", "As", "In", "As", "Al", "As", "In", "As", "Al", "As", "In", "As", "Al", "As", "Al", "As"], "positions_A": [[-0.0, -0.107, 1.071], [-0.0, 1.349, 3.182], [2.081, 2.848, 3.156], [2.086, 4.437, 1.139], [0.0, -0.081, 5.298], [0.0, 1.375, 7.398], [2.082, 2.858, 7.381], [2.082, 4.301, 5.268], [0.0, -0.093, 9.494], [0.0, 1.359, 11.602], [2.081, 2.848, 11.576], [2.082, 4.318, 9.481], [-0.0, -0.102, 13.711], [-0.0, 1.445, 15.766], [2.097, 2.917, 15.798], [2.082, 4.326, 13.66], [0.0, 5.939, 0.998], [0.0, 7.274, 3.193], [2.081, 8.731, 3.168], [2.086, 10.134, 0.987], [0.0, 5.786, 5.272], [-0.0, 7.256, 7.37], [2.083, 8.739, 7.363], [2.082, 10.209, 5.258], [0.0, 5.802, 9.479], [0.0, 7.263, 11.581], [2.082, 8.741, 11.578], [2.083, 10.194, 9.471], [0.0, 5.794, 13.68], [0.0, 7.278, 15.775], [2.084, 8.754, 15.814], [2.086, 10.186, 13.688], [4.161, -0.087, 1.011], [4.161, 1.348, 3.139], [6.242, 2.848, 3.156], [6.236, 4.437, 1.139], [4.161, -0.076, 5.269], [4.161, 1.371, 7.379], [6.24, 2.858, 7.381], [6.241, 4.301, 5.268], [4.161, -0.089, 9.483], [4.161, 1.361, 11.594], [6.242, 2.848, 11.576], [6.241, 4.318, 9.481], [4.161, -0.099, 13.704], [4.161, 1.406, 15.784], [6.225, 2.917, 15.798], [6.241, 4.326, 13.66], [4.161, 5.938, 1.011], [4.161, 7.276, 3.202], [6.242, 8.731, 3.168], [6.236, 10.134, 0.987], [4.161, 5.789, 5.284], [4.161, 7.251, 7.39], [6.24, 8.739, 7.363], [6.241, 10.209, 5.258], [4.161, 5.806, 9.511], [4.161, 7.256, 11.632], [6.24, 8.741, 11.578], [6.24, 10.194, 9.471], [4.161, 5.791, 13.743], [4.161, 7.221, 15.922], [6.239, 8.754, 15.814], [6.237, 10.186, 13.688], [-0.0, 11.786, 18.044], [-0.0, 1.606, 20.102], [2.124, 3.128, 20.111], [2.202, 4.457, 17.86], [-0.0, 11.811, 22.211], [-0.0, 1.61, 24.291], [2.116, 3.107, 24.258], [2.081, 4.727, 22.204], [-0.0, 5.838, 18.063], [0.0, 7.385, 20.174], [2.122, 8.894, 20.105], [2.08, 10.264, 17.885], [0.0, 6.064, 22.226], [-0.0, 7.565, 24.188], [2.111, 8.881, 24.278], [2.19, 10.349, 22.3], [4.161, 11.776, 18.088], [4.161, 1.483, 20.251], [6.199, 3.128, 20.111], [6.121, 4.457, 17.86], [4.161, 11.808, 22.244], [4.161, 1.498, 24.198], [6.206, 3.107, 24.258], [6.242, 4.727, 22.204], [4.161, 5.885, 18.016], [4.161, 7.259, 20.063], [6.2, 8.894, 20.105], [6.243, 10.264, 17.885], [4.161, 6.055, 22.217], [4.161, 7.455, 24.289], [6.211, 8.881, 24.278], [6.133, 10.349, 22.3], [-0.0, 11.824, 26.38], [0.0, 1.577, 28.514], [2.119, 3.107, 28.558], [2.191, 4.599, 26.396], [0.0, 11.854, 30.665], [-0.0, 1.512, 32.838], [2.095, 2.999, 32.621], [2.08, 4.714, 30.655], [0.0, 6.044, 26.363], [-0.0, 7.377, 28.621], [2.117, 8.884, 28.562], [2.08, 10.248, 26.32], [0.0, 6.066, 30.673], [0.0, 7.512, 32.655], [2.099, 8.831, 32.619], [2.183, 10.389, 30.72], [4.161, 11.823, 26.389], [4.161, 1.456, 28.626], [6.204, 3.107, 28.558], [6.132, 4.599, 26.396], [4.161, 11.846, 30.666], [4.161, 1.435, 32.686], [6.227, 2.999, 32.621], [6.243, 4.714, 30.655], [4.161, 6.038, 26.354], [4.161, 7.268, 28.487], [6.206, 8.884, 28.562], [6.242, 10.248, 26.32], [4.161, 6.058, 30.629], [4.161, 7.467, 32.643], [6.223, 8.831, 32.619], [6.14, 10.389, 30.72]]}, "run_times": ["r²SCAN+rVV10 relaxation of a strained layer in VASP, 2 runs (4 to 32 atoms): 126 to 1,517 s each on 16 vCPUs (Intel Xeon).", "r²SCAN and HSE06 levels of a strained layer in VASP, 2 runs (4 to 32 atoms): 70 to 1,886 s each on 16 vCPUs (AMD EPYC, Intel Xeon).", "r²SCAN levels of a strained layer, without and with spin–orbit coupling, in VASP, 2 runs (4 to 32 atoms): 43 to 554 s each on 16 vCPUs (Intel Xeon).", "r²SCAN relaxation of the superlattice in VASP, 2 runs (128 atoms): 1,964 to 5,680 s each on 60 vCPUs (AMD EPYC)."]}